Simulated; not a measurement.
{"what": "Decomposition of CH3C(CH3)NH in the gas", "formula": "C3H7N", "about": "The first step by which one uncharged molecule falls into two, in the gas, which competes with atomic layer deposition. Routes of several steps, chains of radicals, reactions between molecules and those on surfaces weren't searched, and any of them can be far faster. The molecule is a precursor, a co-reactant or a possible by-product of a cycle that deposits a conductor, and may never have been made. Formulas show which atoms are joined, and no multiple bonds.", "method": {"program": "The DFT code, in Gaussian basis sets, with all electrons and scalar relativity (X2C), but for the values that are marked as in plane waves.", "search": "The learned potential OrbMol-v2 searched each species' shapes, conformers and spins. It also ranked the breaking of every bond outside a ring, and the usual eliminations, in which an atom or group moves through a ring of up to six to another that then leaves. It sought the saddles of up to six with low products. DFT followed the loss of each ligand from a metal, and what the potential found likeliest of the rest. Retro-ene steps, those that break two bonds of a ring, and most within one alkyl group weren't searched.", "structures": "The lowest few forms of each low spin, and the saddles, were relaxed in PBE0-D3(BJ), which also gave the harmonic vibrations. That used x2c-TZVPPall on C and H, and the energies' basis on other atoms.", "energies": "Single points on those structures, each with a search for lower electronic states, in x2c-TZVPPall (quadruple zeta from K on) with added diffuse functions, and with no counterpoise correction. Open shells are unrestricted, and so is a singlet where that lowers it. Each species has the spin that is lowest in ωB97M-V, which is the main method, and a saddle has the molecule's. ωB97M(2) is a double hybrid, which can fail badly for a partly filled d shell.", "CCSD(T)": "On restricted Hartree–Fock orbitals, in x2c-TZVPPall, plus MP2's change on going to x2c-QZVPPall with added diffuse functions. Hf to Hg instead have cc-pwCVTZ-PP and cc-pwCVQZ-PP, with core potentials. The valence is correlated, with any shells just under it. It isn't extrapolated to a complete basis.", "plane_waves": "Four functionals that are used on metals' surfaces are shown for comparison, and enter no rate. They are PAW single points on the same structures and spins, with 10 Å or more between periodic images, and cutoffs centred on 510 or 570 eV. RPBE has no dispersion, and optB88-vdW is close kin to rev-vdW-DF2, so their agreement shows little.", "thermal_terms": "An ideal gas of rigid rotors with unscaled harmonic vibrations, in one conformer. The entropy of modes under about 100 cm⁻¹ is damped by Grimme's formula. All the methods share these terms, and the spin–orbit shift.", "charges_and_bond_orders": "Intrinsic charges come from the DFT code's own form of intrinsic atomic orbitals, and bond orders are Wiberg–Mayer indices in similar orbitals.", "rates": "A channel with a saddle has transition-state theory's rate, with no tunnelling. One without is a rough ceiling, as no path was calculated: the equilibrium constant, times the rate at which its products would rejoin at every collision of hard spheres 5 Å across. That ceiling and kT/h cap every channel. A barrier to rejoining, a change of spin or the need to line up can make the real rate lower by powers of ten. Each is then slowed to 100 Pa of N2 by Lindemann and Hinshelwood's formula, with strong collisions and harmonic states. They're forward rates alone, and an error of 10 kJ/mol changes one 8-fold at 300 °C. The shared entropies' error can be tenfold too, and isn't in the spread."}, "check_against_measurements": "On 36 measured main-group bond enthalpies (nearly all to H, halogens or alkyls, and none of them to Ga or In), ωB97M-V is off by a mean of 10 kJ/mol (3.1%), and passes the marks that were set beforehand. Against 5 measured rates of silanes' and aluminium alkyls' eliminations at high pressure, the rates were off by a mean factor of 18.1 in ωB97M-V, 19.8 in PBE0-D3(BJ) and 86.0 in r²SCAN-D4. As free-energy barriers, in ωB97M-V, 8 differences between them of over 0.2 eV (0.68 on average) were 29% off, and 100% had the right sign. So ωB97M-V missed our pass mark (tenfold, with differences under 50% off and 85% right in sign). No transition metal's rate was checked, nor the slowing at low pressure.", "searched": {"starts_of_the_molecule": 24, "channels_ranked_by_the_learned_potential": 4, "saddles_sought": 0, "saddles_that_it_found": 0}, "doubts": ["A molecule with a ring or a multiple bond often falls apart fastest by a shift of hydrogen, a retro-ene step or its ring's opening, which the total lacks."], "channels": [{"reaction": "CH3C(CH3)NH → CH3CNH + CH3", "how": "a covalent bond breaks", "products_less_the_molecule": {"enthalpy_at_298_K_kJ_per_mol": {"ωB97M-V": 372.7, "PBE0-D3(BJ)": 362.9, "r²SCAN-D4": 339.0, "ωB97M(2)": 375.4, "CCSD(T)": 368.7}, "agreement": "They agree on its sign, and span 36 kJ/mol, or 10% of ωB97M-V's.", "the_same_in_plane_waves": {"rev-vdW-DF2": 357.5, "r²SCAN+rVV10": 340.9, "optB88-vdW": 349.9, "RPBE": 325.3}, "PBE0-D3(BJ)_entropy_at_298_K_and_1_bar_J_per_mol_K": 167}, "ceiling_on_the_forward_rate_at_300_°C": {"log10_per_s_in_100_Pa_of_N2": {"ωB97M-V": -15.1, "PBE0-D3(BJ)": -14.2, "r²SCAN-D4": -12.1, "ωB97M(2)": -15.4, "CCSD(T)": -14.7}, "in_ωB97M-V": {"at_high_pressure": {"log10_per_s": -15.1, "Arrhenius_energy_kJ_per_mol": 373, "log10_of_the_prefactor_per_s": 18.9}, "log10_of_the_share_of_10_Pa_of_this_reactant_that_this_step_alone_would_split_at_equilibrium": -10.6}}}, {"reaction": "CH3C(CH3)NH → CH3C(CH3)N + H", "how": "a covalent bond breaks", "products_less_the_molecule": {"enthalpy_at_298_K_kJ_per_mol": {"ωB97M-V": 377.3, "PBE0-D3(BJ)": 365.0, "r²SCAN-D4": 359.1, "ωB97M(2)": 379.0, "CCSD(T)": 376.6}, "agreement": "They agree on its sign, and span 20 kJ/mol, or 5% of ωB97M-V's.", "the_same_in_plane_waves": {"rev-vdW-DF2": 376.8, "r²SCAN+rVV10": 359.1, "optB88-vdW": 370.1, "RPBE": 351.5}, "PBE0-D3(BJ)_entropy_at_298_K_and_1_bar_J_per_mol_K": 113}, "ceiling_on_the_forward_rate_at_300_°C": {"log10_per_s_in_100_Pa_of_N2": {"ωB97M-V": -17.7, "PBE0-D3(BJ)": -16.6, "r²SCAN-D4": -16.1, "ωB97M(2)": -17.9, "CCSD(T)": -17.7}, "in_ωB97M-V": {"at_high_pressure": {"log10_per_s": -17.7, "Arrhenius_energy_kJ_per_mol": 380, "log10_of_the_prefactor_per_s": 16.8}, "log10_of_the_share_of_10_Pa_of_this_reactant_that_this_step_alone_would_split_at_equilibrium": -12.1}}}], "these_channels_together": {"conditions": "10 Pa of the vapour in 100 Pa of N2. In ωB97M-V at 300 °C the fastest is CH3C(CH3)NH → CH3CNH + CH3, which has only a ceiling. It's for single molecules, with no oligomer counted.", "fastest_of_them_at_300_°C": "the same in every method", "log10_of_the_ceiling_on_the_forward_rate_per_s": {"100 °C": {"ωB97M-V": -33.3, "PBE0-D3(BJ)": -32.0, "r²SCAN-D4": -28.6, "ωB97M(2)": -33.7, "CCSD(T)": -32.8}, "200 °C": {"ωB97M-V": -22.3, "PBE0-D3(BJ)": -21.2, "r²SCAN-D4": -18.6, "ωB97M(2)": -22.6, "CCSD(T)": -21.9}, "300 °C": {"ωB97M-V": -15.1, "PBE0-D3(BJ)": -14.2, "r²SCAN-D4": -12.1, "ωB97M(2)": -15.4, "CCSD(T)": -14.7}, "400 °C": {"ωB97M-V": -10.1, "PBE0-D3(BJ)": -9.3, "r²SCAN-D4": -7.5, "ωB97M(2)": -10.3, "CCSD(T)": -9.8}}, "spread_across_methods_in_powers_of_ten": {"100 °C": 5.1, "200 °C": 4.0, "300 °C": 3.3, "400 °C": 2.8}, "°C_at_which_the_ceiling_on_the_forward_rate_reaches_0.01_per_s": {"ωB97M-V": 670, "PBE0-D3(BJ)": 645, "r²SCAN-D4": 590, "ωB97M(2)": 675, "CCSD(T)": 660}, "°C_at_which_CH3C(CH3)NH → CH3CNH + CH3_alone_would_split_1%_of_10_Pa_of_its_reactant_at_equilibrium": {"ωB97M-V": "over 800", "PBE0-D3(BJ)": "over 800", "r²SCAN-D4": 770, "ωB97M(2)": "over 800", "CCSD(T)": "over 800"}}, "species": [{"species": "CH3C(CH3)NH", "spin_in_ωB97M-V": "singlet", "in_PBE0-D3(BJ)": {"bond_lengths_Å": {"C–H": [1.09], "C–C": [1.5], "C–N": [1.27], "N–H": [1.02]}, "dipole_moment_D": 2.5, "highest_filled_level_eV": -7.42, "orbital_gap_eV": 7.16, "zero_point_energy_kJ_per_mol": 254.2, "entropy_at_298_K_J_per_mol_K": 296, "atoms_Å": "C 0.000 0.000 0.000; H -0.010 0.065 -1.088; H 0.692 -0.791 0.300; H -0.992 -0.305 0.344; C 0.393 1.305 0.629; C 0.435 1.322 2.126; H 1.140 0.573 2.497; H 0.730 2.305 2.483; H -0.544 1.063 2.539; N 0.686 2.362 -0.008; H 0.619 2.205 -1.014"}}, {"species": "CH3", "spin_in_ωB97M-V": "doublet", "in_PBE0-D3(BJ)": {"bond_lengths_Å": {"C–H": [1.08]}, "atoms_Å": "C 0.000 0.000 0.000; H 0.208 0.568 0.894; H -0.318 -1.029 0.076; H 0.110 0.460 -0.970"}}, {"species": "CH3CNH", "spin_in_ωB97M-V": "doublet", "in_PBE0-D3(BJ)": {"bond_lengths_Å": {"C–H": [1.09], "C–C": [1.48], "C–N": [1.23], "N–H": [1.02]}, "atoms_Å": "C 0.000 0.000 0.000; H -1.070 -0.173 0.128; H 0.375 0.606 0.831; H 0.125 0.546 -0.936; C 0.706 -1.293 -0.081; N 1.609 -1.752 0.620; H 1.956 -2.679 0.385"}}, {"species": "CH3C(CH3)N", "spin_in_ωB97M-V": "doublet", "in_PBE0-D3(BJ)": {"bond_lengths_Å": {"C–H": [1.09], "C–C": [1.51], "C–N": [1.25]}, "atoms_Å": "C 0.000 0.000 0.000; H 0.149 -0.201 1.058; H -0.613 0.897 -0.114; H -0.543 -0.833 -0.453; C 1.318 0.191 -0.703; C 1.286 0.479 -2.180; H 2.293 0.597 -2.575; H 0.786 -0.337 -2.706; H 0.716 1.392 -2.367; N 2.397 0.114 -0.083"}}, {"species": "H", "spin_in_ωB97M-V": "doublet"}], "relaxed_again_in_plane_waves": {"method": "From the same search, relaxed in rev-vdW-DF2 with the spin held, and with vibrations by finite differences. Its entropy is harmonic, at 1 bar, with softer modes raised to 50 cm⁻¹.", "species": [{"species": "CH3C(CH3)NH", "in_rev-vdW-DF2": {"spin": "singlet", "entropy_at_298_K_J_per_mol_K": 299, "wavenumbers_cm⁻¹_(imaginary_as_negative)": "113 173 380 457 499 795 797 902 1010 1054 1070 1096 1314 1354 1369 1416 1420 1432 1438 1658 2935 2942 2987 2993 3030 3057 3306"}}]}, "run_times": ["search over shapes, conformers and spins, with the learned potential OrbMol-v2, 4 runs (4 to 11 atoms): 16 to 30 s each on 4 vCPUs (AMD EPYC, Intel Xeon).", "rev-vdW-DF2 relaxations and vibrations in plane waves, in the DFT code (11 atoms): 542 s on 8 vCPUs (AMD EPYC).", "single points in four functionals in plane waves, in the DFT code, 6 runs (1 to 11 atoms): 67 to 120 s each on 8 vCPUs (AMD EPYC).", "PBE0-D3(BJ) relaxations and vibrations, in the DFT code, 5 runs (1 to 11 atoms): 3 to 68 s each on 4 vCPUs (AMD EPYC).", "single points in four functionals, with PBE0's charges and bond orders, in the DFT code, 5 runs (1 to 11 atoms): 4 to 39 s each on 4 vCPUs (AMD EPYC).", "survey of the ways to fall apart, with the learned potential OrbMol-v2 (11 atoms): 37 s on 4 vCPUs (Intel Xeon).", "CCSD(T) in a triple-zeta basis, and MP2 in a quadruple-zeta one, in the DFT code, 2 runs (10 to 11 atoms): 15 to 74 s each on 8 vCPUs (AMD EPYC).", "CCSD(T) in a triple-zeta basis, and MP2 in a quadruple-zeta one, in the DFT code, 3 runs (1 to 7 atoms): 2 to 35 s each on 4 vCPUs (AMD EPYC)."]}